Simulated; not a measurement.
{"material": "amorphous Sn₅₁Ge₂₉W₂₀ oxide", "nominal_atomic_percent": {"Ge": 9.06, "O": 68.75, "Sn": 15.94, "W": 6.25}, "how_its_cells_were_made": "The learned potential PET-MAD-S 1.6 cooled 6 melts of about 100 atoms (starting temperature 3500 to 4000 K) at 77 to 88 K/ps, with its pressure corrected to DFT's, to 45% of their starting temperature, and then to 300 K in a few ps. VASP, in r²SCAN+rVV10 without spin, then relaxed each glass's atoms and volume at 0 K. Springs kept the hot anions from pairing. So fast a quench leaves more disorder than a real glass has, and the composition may really crystallise or unmix.", "cell": "Number 6 of 6. One cell's values scatter about the glass's.", "atoms_in_the_cell": {"Ge": 9, "O": 68, "Sn": 16, "W": 6}, "structure": {"method": "A learned potential's quench, last relaxed in r²SCAN+rVV10 by our DFT code.", "cubic_cell_side_angstrom": 10.96, "positions_angstrom": {"Ge": [[10.64, 5.08, 10.9], [7.68, 1.89, 1.02], [8.78, 6.03, 4.24], [2.81, 4.68, 4.12], [1.03, 4.16, 8.29], [3.04, 1.88, 9.03], [3.15, 8.29, 0.43], [8.69, 1.34, 9.08], [5.86, 2.56, 7.82]], "O": [[8.7, 4.98, 2.81], [2.93, 0.19, 8.79], [1.97, 5.54, 8.66], [0.59, 1.76, 2.7], [9.6, 9.49, 6.33], [4.3, 3.79, 4.5], [7.78, 3.47, 0.19], [8.15, 7.66, 4.08], [5.47, 6.5, 5.76], [5.1, 4.6, 10.11], [5.66, 4.07, 7.05], [3.11, 2.81, 2.06], [2.63, 5.65, 5.61], [4.29, 0.68, 2.82], [10.76, 3.97, 9.55], [6.79, 8.87, 5.96], [0.32, 4.36, 1.38], [3.01, 5.84, 2.86], [9.15, 5.92, 0.32], [1.24, 7.75, 4.33], [5.1, 1.44, 6.64], [6.43, 10.67, 10.74], [9.01, 8.06, 9.68], [5.78, 8.29, 9.55], [2.6, 1.64, 4.69], [6.07, 10.64, 8.27], [10.48, 5.78, 4.42], [0.06, 9.38, 10.95], [4.79, 2.22, 9.17], [7.34, 0.53, 2.3], [2.69, 2.81, 10.46], [3.93, 8.21, 4.59], [5.47, 4.33, 1.72], [6.55, 2.58, 4.4], [10.64, 6.66, 7.55], [0.41, 6.73, 10.56], [8.31, 9.04, 0.81], [5.8, 1.79, 0.89], [0.4, 4.13, 6.62], [10.01, 8.05, 2.17], [4.13, 8.17, 2.19], [6.44, 9.22, 2.88], [1.8, 8.23, 1.59], [9.35, 10.69, 3.86], [7.94, 5.14, 5.45], [10.15, 1.45, 8.13], [8.8, 2.44, 2.4], [2.65, 8.47, 9.66], [3.81, 6.66, 0.12], [0.56, 0.49, 6.25], [5.11, 10.67, 4.96], [6.37, 6.6, 0.57], [0.45, 9.44, 8.39], [7.49, 2.36, 8.36], [7.07, 5.97, 8.84], [8.67, 10.54, 8.62], [4.41, 9.19, 7.15], [2.2, 0.45, 0.94], [2.01, 2.69, 7.82], [8.78, 1.13, 10.81], [7.58, 0.54, 5.93], [1.28, 3.84, 4.13], [9.96, 2.57, 4.73], [4.12, 9.79, 0.25], [2.17, 10.23, 3.41], [1.94, 7.78, 6.86], [4.35, 6.51, 8.25], [6.09, 6.1, 3.36]], "Sn": [[5.57, 10.68, 1.56], [3.83, 7.35, 6.52], [0.89, 2.36, 5.67], [4.45, 3.16, 0.41], [8.29, 1.4, 4.12], [1.14, 7.45, 8.7], [7.51, 9.34, 9.86], [4.64, 1.68, 4.62], [4.31, 9.76, 9.09], [6.03, 7.88, 4.34], [6.08, 4.61, 5.19], [4.72, 6.2, 1.85], [0.71, 6.32, 5.91], [8.52, 9.31, 2.8], [10.46, 3.53, 2.96], [7.5, 5.08, 1.18]], "W": [[10.41, 10.52, 7.42], [10.01, 8.06, 0.31], [2.29, 1.21, 2.46], [2.48, 8.5, 3.33], [5.56, 6.27, 9.56], [6.16, 10.49, 6.43]]}}, "density": {"method": "The volume that VASP's r²SCAN+rVV10 gave after the learned potential's quench.", "known_error": "It was 4% from the measured density (root mean square) in 45 oxide glasses and dense films.", "g_per_cm3": 5.98}, "thermal_conductivity": {"method": "Calculated by the harmonic theory of Allen and Feldman, in r²SCAN+rVV10 without spin, by our plane-wave PAW DFT code. That relaxed the cell's atoms again at its volume, to 0.003 eV/Å, and found its force constants by perturbation theory, at 500 eV and Γ. They were interpolated to 4×4×4 wavevectors, with the long-ranged forces of the Born charges. A mode's diffusivity sums its couplings to the others by the heat flux, and we gave that sum's delta function a Gaussian's standard deviation of 1.1 meV, which is four spacings of the lower half of the modes. The modes have Bose–Einstein statistics, and the structure is frozen at every temperature. Anharmonicity, the long free paths of sound waves, any electrons' heat and a film's interfaces are left out.", "known_error": "It usually reads low, and it failed its check on films. For about 55 bulk oxide glasses at room temperature, it gave a median 0.8 of the measured value, and 0.65 to 1.1 for eight in ten. About a quarter of those were measured as diffusivities, which we multiplied by our own heat capacities. For 19 oxide and nitride films the median was 0.8 too, but that range was 0.5 to 1.6, and it predicted the changes between one laboratory's films no better than assuming none. In–Zn and In–Ga–Zn oxides read 0.45 to 0.75, and no oxide of Hf or Zr could be checked. Other temperatures are nearly unchecked, and the cold values can be much lower still, as Si₃N₄'s was at 100 K.", "at_300_k_w_per_m_k": 0.591, "along_x_y_and_z_at_300_k_w_per_m_k": [0.537, 0.623, 0.612], "by_temperature_w_per_m_k": {"100 K": 0.331, "150 K": 0.433, "200 K": 0.504, "250 K": 0.554, "300 K": 0.591, "400 K": 0.638, "500 K": 0.665, "600 K": 0.682}}, "dielectric_response": {"method": "Perturbation theory in r²SCAN+rVV10 by our DFT code, on a shifted 2×2×2 mesh, with the ions' part from the harmonic modes at Γ. One soft mode can dominate that part in a cell.", "known_error": "These weren't themselves checked against measurements. In 356 oxide cells both constants were a median 2% above those of a method in VASP, whose static constant erred by about 25% against measured oxides. That one was 1.6 to 1.8 times too high for five of nine films with much La or Zr, and only 0.4 to 0.6 of the four highest measured constants, those of Nb₂O₅, SrTa₂O₆, LaLuO₃ and a bismuth borate.", "electronic_dielectric_constant": 3.82, "static_dielectric_constant": 12.0, "mean_born_charges_e": {"Ge": 3.5, "O": -1.91, "Sn": 4.24, "W": 5.07}}, "run_times": ["r²SCAN+rVV10 relaxation, perturbation theory with a field and Allen–Feldman sums in our DFT code (99 atoms): 607 s on 16 vCPUs (AMD EPYC)."]}